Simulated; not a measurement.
{"step": "CHCCHCHC* → CCHCHC* + CH*", "face": "γ-TiAl(110)", "about": "Part of a network of reactions for the thermal atomic layer deposition of TiAl on itself. The slab was cut from the crystal at rev-vdW-DF2's lattice (a = 2.808, c = 4.064 Å), and is 8.4 Å thick, with its lowest 57% of atoms held and Al outermost. Its indices are those of the usual four-atom cell, whose a is √2 times that one. In rev-vdW-DF2 it had the lowest surface energy, by only 1 to 3%, of 8 endings of 5 low-index faces that aren't polar, each in its smallest cell, at chemical potentials midway between those of the film's equilibria with its two neighbouring solids. In rev-vdW-DF2's tests of this slab with Cl, CO and an adatom, a finer k-mesh than the energies' moved an energy of adsorption by up to 0.02 eV (1.3%), a wider cell (where the site was the same) by 0.02 eV (1.4%), and more held layers by 0.09 eV (6.0%), where the percentages are of those energies' mean size. The film is taken to be this form of the crystal, though it may grow in another, or be amorphous. The clean slab has no moment in rev-vdW-DF2, but r²SCAN+rVV10 has a magnetic state that is 5 meV an atom lower, which isn't used.", "method": "Plane-wave PAW DFT in our DFT code. rev-vdW-DF2 made the structures and vibrations, from starts that learned potentials proposed, and r²SCAN+rVV10, optB88-vdW and RPBE are single points on those structures. optB88-vdW is close kin to rev-vdW-DF2, so their agreement shows little, and RPBE has no dispersion, so it binds large fragments too weakly. A star marks what is adsorbed. Each fragment is alone in its cell on a clean face, where a film that grows is crowded and rough. Energies are electronic, with no zero-point energy unless they say so. The slab is Al48Ti36, with its lowest 48 atoms held, in a cell of 1.37 nm² by 25 Å, with a dipole correction. Its k-mesh is 2×2 shifted for structures and 3×3 for energies, which are extrapolated from a Gaussian smearing of 0.2 eV. Each energy had a search for lower electronic states. rev-vdW-DF2's also tested for a magnet, and the other methods have spin only where it found one. Wavenumbers are with the slab held still, so by the reduced mass the stretch of a bond to one of its atoms is too low, by up to about half where that atom is much the lighter. Reactants and products are each at their lowest found, and apart, from runs that aren't among those timed here. Atoms count as bonded within 1.22 times the sum of their covalent radii plus 0.1 Å, and hollows of different stacking aren't told apart.", "search": "The learned potential PET-MAD began 18 scans and 40 guesses with the bonds half made, and refined the lowest, which it also tried at 24 other places. Another learned potential climbed from 32 copies of the lowest tops. DFT tried 3 of the lowest paths, and a lower one may exist. Moves between sites and conformers are taken to be faster than the step. One calculator jumped between all these structures, which is the likely cause of any warning on its trajectory's energy.", "known_errors": ["Against 15 barriers of small molecules on Ru, Rh, Ir and NiAl, derived from measurements (three are those of functionals that match molecular beams, one of them RPBE), the mean absolute error was 0.41 eV (46% of the mean size) in rev-vdW-DF2, 0.50 (55%) in r²SCAN+rVV10, 0.35 (39%) in optB88-vdW and 0.16 (18%) in RPBE. On average rev-vdW-DF2 put the 7 from the gas 0.56 eV (77%) too low, the 5 splittings on the surface 0.29 eV (31%) too low and the 3 recombinations 0.28 eV (22%) too high. In rev-vdW-DF2, 29 differences between them of over 0.2 eV (0.87 on average) were 58% off, and 86% had the right sign. So rev-vdW-DF2 missed our pass mark (0.2 eV and 25%, with differences under 50% off and 85% right in sign). RPBE met it. Trends between faces are barely tested. No measured case had a halogen, a precursor or a large ligand, or was on Mo or a silicide.", "A random 162 steps were searched again on PET-MAD alone, about three times as hard and from another seed. In rev-vdW-DF2 its top was over 0.1 eV lower (about 14% of a typical barrier) in 24, and that much higher in 11. Only 10 of the lower ones were converged saddles that lead to the products, and those were at most 0.5 eV lower.", "As a test of the program alone, VASP made r²SCAN+rVV10 single points on the same structures for 1099 steps of smaller fragments without spin. Its barriers differed from our DFT code's by a mean 0.004 eV (0.6% of their mean size), and by at most 0.03."], "outcome": "The top is a saddle that was converged on DFT's forces, with a negative curvature along its mode. DFT relaxations from its two sides gave the structures before and after it. Those could stop at 0.05 eV/Å, so either may be a shelf and no true minimum.", "top_above_the_reactants_eV": {"rev-vdW-DF2": 0.48, "r²SCAN+rVV10": 0.57, "optB88-vdW": 0.46, "RPBE": 0.5, "range": "0.11 eV, 22% of their mean size (0.11 eV without RPBE)"}, "reaction_energy_eV": {"rev-vdW-DF2": -0.45, "r²SCAN+rVV10": -0.53, "optB88-vdW": -0.49, "RPBE": -0.43, "range": "0.10 eV, 21% of their mean size (0.08 eV without RPBE)", "signs": "agree"}, "rates": {"about": "By transition-state theory, at kT/h over the highest in free energy of the top and the two sides, with no tunnelling, diffusion or count of equivalent paths. Where two fragments meet, a constant is per site, and is to be multiplied by both coverages. The adsorbate's atoms vibrate harmonically on a rigid slab, with imaginary modes and those under 50 cm⁻¹ raised to that, which understates the entropy of what is loosely bound.", "°C": [200, 300, 400], "forward": {"rev-vdW-DF2_zero_point_change_to_the_top_eV": -0.07, "rev-vdW-DF2_prefactor_over_the_top_at_300_°C_per_s": "2.0e+13", "log10_rate_constant_per_s": {"rev-vdW-DF2": [8.9, 9.7, 10.3], "r²SCAN+rVV10": [8.0, 9.0, 9.7], "optB88-vdW": [9.1, 9.9, 10.5], "RPBE": [8.7, 9.6, 10.2], "range": [1.1, 0.9, 0.8], "range_without_RPBE": [1.1, 0.9, 0.8]}}, "backward": {"rev-vdW-DF2_zero_point_change_to_the_top_eV": -0.01, "rev-vdW-DF2_prefactor_over_the_top_at_300_°C_per_s": "6.3e+12", "log10_rate_constant_per_s": {"rev-vdW-DF2": [3.0, 4.7, 6.0], "r²SCAN+rVV10": [1.2, 3.3, 4.7], "optB88-vdW": [2.8, 4.6, 5.8], "RPBE": [3.0, 4.7, 5.9], "range": [1.8, 1.4, 1.3], "range_without_RPBE": [1.8, 1.4, 1.3]}}}, "in_rev-vdW-DF2": {"apart": {"CHCCHCHC*": "C to 2 Al and 2 Ti (×2); C to 1 Al (×2); C to 2 Al and 1 Ti", "CH*": "C to 2 Al and 2 Ti", "CCHCHC*": "C to 2 Al and 2 Ti (×2)"}, "along_the_path": {"before": {"eV_against_the_top_on_the_structures_mesh": -0.34, "parting_C6–C7_Å": 1.55, "bonded": "C to 2 Al and 2 Ti (×2); C to 1 Al (×2); C to 2 Al and 1 Ti"}, "top": {"eV_against_the_top_on_the_structures_mesh": 0.0, "parting_C6–C7_Å": 2.07, "bonded": "C to 2 Al and 2 Ti (×3)"}, "after": {"eV_against_the_top_on_the_structures_mesh": -0.83, "parting_C6–C7_Å": 3.06, "bonded": "C to 2 Al and 2 Ti (×3)"}}, "at_the_top": {"bonds_to_the_slab_Å": {"C1–Al(s)": [2.1, 2.1], "C1–Ti(s)": [2.16, 2.17], "C6–Ti(s)": [2.05, 2.48], "C6–Al(s)": [2.17, 2.17], "C7–Al(s)": [2.15, 2.16], "C7–Ti(s)": [2.2, 2.37]}, "own_bonds_Å": {"C1–C2": 1.46, "C2–H3": 1.1, "C2–C4": 1.41, "C4–H5": 1.1, "C4–C6": 1.46, "C7–H8": 1.1}, "bader_charge_e": -4.67, "bader_charges_e": {"C1": -1.71, "C2": -0.1, "H3": 0.03, "C4": -0.15, "H5": 0.04, "C6": -1.34, "C7": -1.48, "H8": 0.05}, "work_function_eV": {"clean": 4.29, "with_it": 4.0}, "d_band_centre_of_the_bonded_atoms_when_clean_eV": 1.13, "largest_move_of_a_slab_atom_Å": 0.2, "wavenumbers_cm-1": "398i 85 172 308 346 356 384 401 447 491 532 660 670 722 812 849 1004 1082 1148 1311 1316 2982 2989 3024", "structure_Å": "C1 0.00 0.00 0.34; C2 -0.03 0.76 1.59; H3 -0.04 0.25 2.57; C4 -0.03 2.17 1.60; H5 -0.05 2.70 2.56; C6 0.00 2.89 0.34; C7 0.00 4.95 0.46; H8 -0.01 4.92 1.56; Ti(s) 0.00 -1.57 -1.14; Ti(s) 0.00 1.18 -1.47; Al(s) 2.07 -0.24 0.06; Al(s) -2.07 -0.24 0.06; Ti(s) -0.02 3.88 -1.46; Al(s) 2.12 2.57 0.01; Al(s) -2.13 2.57 0.01; Ti(s) 0.00 6.62 -1.22; Al(s) 2.08 5.34 0.09; Al(s) -2.09 5.35 0.09"}}, "run_times": ["a search for a fragment's poses with the learned potential PET-MAD (92 atoms): 549 s on 16 vCPUs (AMD EPYC).", "a search for a step's saddles with the learned potential PET-MAD (92 atoms): 652 s on 16 vCPUs (Intel Xeon).", "rev-vdW-DF2 search for a saddle and its ends in our DFT code, with the learned potential PET-MAD choosing the steps, 2 runs (92 atoms): 947 to 3,204 s each on 16 vCPUs (Intel Xeon).", "rev-vdW-DF2 relaxation of a slab in our DFT code (84 atoms): 24 s on 16 vCPUs (AMD EPYC).", "rev-vdW-DF2 single point on a slab in our DFT code, with a search for lower electronic states, 3 runs (84 to 92 atoms): 22 to 294 s each on 16 vCPUs (AMD EPYC).", "r²SCAN+rVV10 single point on a slab in our DFT code, with a search for lower electronic states, 2 runs (84 to 92 atoms): 85 to 138 s each on 16 vCPUs (AMD EPYC).", "optB88-vdW single point on a slab in our DFT code, with a search for lower electronic states, 2 runs (84 to 92 atoms): 35 to 51 s each on 16 vCPUs (AMD EPYC).", "RPBE single point on a slab in our DFT code, with a search for lower electronic states, 2 runs (84 to 92 atoms): 26 to 48 s each on 16 vCPUs (AMD EPYC).", "searches for saddles and their ends with a learned potential, and not DFT (92 atoms): 23 s on one shared H100.", "rev-vdW-DF2 force constants of an adsorbate by finite differences in our DFT code, 2 runs (92 atoms): 307 to 349 s each on 16 vCPUs (AMD EPYC)."]}